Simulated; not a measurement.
{"material": "amorphous SiO₂/largely crystalline HfO₂ with an oxide layer of 75% Pm and 25% Eu", "family": "dipole layers between amorphous silica and largely crystalline hafnia", "design": {"dopant": "Eu", "codopant": "Pm", "share": 75}, "added_cations_1e14_per_cm2": {"Eu": 1.81, "Pm": 5.44}, "method": "Learned potentials made this structure. NEP89 quenched the two films, and PET-MAD relaxed them, and then, with every mass set to 25 u, melted the middle of the stack at 5000 K, held it at 3200 K for 4.5 ps, cooled it to 1400 K in 9 ps and then to 100 K, and relaxed it. r²SCAN in VASP at 420 eV (PAW, Γ point, dipole correction) then relaxed it for up to 12 steps, towards 0.12 eV/Å. Atoms tagged 0 stayed where the potentials put them, and those tagged 2 moved as one body. A threshold shift is the vacuum step of a blank, which is the same stack with a layer of HfO₂, less this stack's. The learned potential is poor for open 4f shells, so it melted Y in place of Eu, and only the DFT relaxation tells the two apart. There Eu is trivalent, with its 4f electrons held in the core, so their levels are left out of the gap. The learned potential is poor for open 4f shells, so it melted La in place of Pm, and only the DFT relaxation tells the two apart. There Pm is trivalent, with its 4f electrons held in the core, so their levels are left out of the gap. Our DFT code has no PAW file of Eu, Gd or Yb with 4f in the core, so VASP calculated these cells. The undoped ones are our DFT code's.", "check_against_measurements": "This method missed its check: for six elements, differences between mean shifts were 0.32 V off, where 0.25 was allowed and predicting no change gives 0.44. That supports a large change's direction, and not its size. The other quantities are unchecked. No measured shift was compared for Eu. No measured shift was compared for Pm.", "limits": "There is no silicon channel, gate metal or fixed charge, and the layer was put at the interface by hand. The potentials have no explicit long-range electrostatics. PET-MAD's energies favour large dipoles more than r²SCAN's do, so it probably exaggerates differences between layers. The slab's free faces can set its gap. The melt's height is fixed by an assumed volume for each oxide, which the added thickness mostly repeats.", "note": "This is one small glass. Its step scatters from glass to glass by 0.6 to 1.2 V, depending on the layer, so only the mean of many is a prediction. A state's shares are of its weight inside VASP's PAW spheres, and another division would give other shares.", "caution": "Some of these results are doubtful; see the notes after them.", "zero_of_the_shifts": "The blank only adds HfO₂ to HfO₂, which should shift nothing, yet its vacuum step lies 0.26 ± 0.05 V from that of the stack with no layer, for an unknown cause. So the zero of these shifts is unsure by about that much, and those from the blank were mostly more negative than the measured ones.", "threshold_shift_of_all_cells_V": {"mean": -0.5, "standard_error": 0.063, "cells": 128, "mean_from_the_stack_with_no_layer": -0.236}, "r2SCAN": {"vacuum_step_hafnia_less_silica_eV": -0.865, "slab_gap_eV": 4.192, "highest_filled_state_shares": {"Si": 0.0, "O": 0.95, "Hf": 0.01, "Eu": 0.0, "Pm": 0.04}, "lowest_empty_state_shares": {"Si": 0.0, "O": 0.13, "Hf": 0.84, "Eu": 0.0, "Pm": 0.03}, "threshold_shift_V": -0.402, "largest_force_left_eV_per_angstrom": 0.085, "dopants": {"Eu": {"effective_coordination_number": 5.74, "oxygen_bond_angstrom": 2.317, "share_of_its_oxygens_on_Si": 0.5, "share_of_its_oxygens_on_Hf": 0.6}, "Pm": {"effective_coordination_number": 5.14, "oxygen_bond_angstrom": 2.358, "share_of_its_oxygens_on_Si": 0.5, "share_of_its_oxygens_on_Hf": 0.61}}, "Si_O_Si_bridges": 40, "oxygens_on_one_Si": 16, "O_O_bonds": 0}, "structure_from_the_learned_potentials": {"cell_angstrom": [10.5, 10.5, 29.0], "elements": "Si O Si O O O O O O Si O O Si O O O Si O O O Si O O O Si O O O O O Si O Si Si Si Si Si Si O O O O O Si Si O O O Si O O Si O Si Si O O Si O Si O O O O Si O O O O O Si O O O O Hf O O O O Hf O O Hf O Hf Hf O O O O O Hf O Hf O Hf O Hf Hf Hf O Hf O Hf O Hf O Hf O O Hf O O Hf O Hf O O O O O O Hf Hf Hf Hf O O O O Hf O O O O O O O O O Hf O O O Eu O O O Pm Pm Pm O O Pm Pm O O O Pm O O Eu O", "tags": "11010110011110111000000011111010111100011100100100101001100110111001000112222112122212121111211211121212221122211211221112111221122222221111221211111111111111111111", "positions_angstrom": [[7.866, 8.304, 19.321], [7.191, 9.908, 13.837], [9.562, 9.841, 6.339], [10.231, 6.886, 11.019], [8.583, 8.67, 5.731], [8.735, 1.972, 9.791], [10.311, 2.372, 11.903], [3.155, 3.699, 7.894], [9.185, 4.072, 5.634], [3.773, 5.346, 11.412], [2.748, 0.158, 9.844], [9.968, 7.784, 14.626], [7.507, 7.917, 9.589], [2.905, 9.26, 7.627], [3.504, 8.14, 9.795], [6.4, 3.19, 9.979], [2.442, 9.205, 9.196], [1.441, 1.63, 7.33], [7.373, 2.01, 5.814], [2.531, 6.176, 7.344], [7.741, 3.559, 6.265], [5.068, 5.57, 7.624], [2.299, 7.861, 5.403], [6.284, 1.317, 8.085], [3.513, 0.542, 11.191], [0.993, 2.839, 9.553], [7.857, 6.405, 10.025], [2.549, 4.881, 12.303], [1.69, 8.453, 13.795], [8.574, 0.166, 7.356], [0.115, 9.011, 13.791], [7.752, 3.458, 7.921], [4.64, 8.196, 10.934], [7.332, 2.364, 8.983], [5.588, 2.798, 11.287], [6.507, 10.029, 15.279], [7.122, 0.737, 6.829], [2.515, 6.272, 5.726], [0.587, 4.054, 7.349], [4.244, 9.599, 11.785], [4.545, 1.689, 10.803], [3.548, 5.388, 9.795], [2.121, 0.061, 5.426], [1.067, 1.28, 5.761], [9.006, 5.784, 11.029], [4.037, 5.784, 5.249], [10.129, 0.573, 5.426], [0.939, 8.848, 9.738], [3.575, 5.255, 8.178], [0.416, 9.106, 6.851], [6.551, 2.29, 12.455], [7.108, 8.424, 6.43], [8.097, 9.764, 19.957], [5.492, 5.781, 6.063], [1.964, 9.177, 6.3], [8.758, 8.869, 10.073], [6.125, 8.379, 10.337], [1.657, 3.068, 8.066], [7.347, 8.009, 7.989], [10.065, 2.885, 10.399], [8.398, 5.596, 12.491], [6.373, 9.893, 6.27], [4.452, 6.831, 11.805], [9.552, 4.425, 10.361], [10.202, 8.472, 10.737], [0.985, 2.749, 5.052], [1.237, 5.369, 5.178], [6.914, 8.794, 16.255], [6.233, 7.219, 5.797], [6.572, 4.59, 5.737], [0.334, 4.105, 5.749], [10.22, 9.263, 12.2], [8.484, 2.925, 14.52], [2.392, 8.217, 22.128], [0.629, 3.284, 23.943], [4.141, 7.103, 22.415], [5.886, 5.697, 21.929], [1.525, 9.024, 16.61], [3.989, 9.702, 19.573], [7.645, 0.477, 23.88], [5.911, 10.425, 19.898], [4.137, 3.288, 23.941], [0.635, 0.475, 23.886], [4.134, 1.852, 22.416], [2.769, 4.719, 17.606], [0.641, 7.101, 22.421], [9.216, 4.55, 19.597], [7.632, 3.286, 23.939], [0.76, 4.597, 19.233], [0.344, 6.604, 16.979], [0.748, 6.99, 20.244], [0.775, 1.673, 20.334], [9.383, 4.436, 23.516], [3.522, 6.843, 15.733], [5.675, 2.914, 19.41], [2.379, 0.44, 21.931], [0.684, 8.01, 18.545], [0.468, 2.67, 16.321], [9.603, 0.771, 19.643], [2.382, 4.435, 23.516], [1.554, 7.1, 15.435], [5.884, 2.968, 22.121], [0.813, 4.497, 17.109], [4.133, 5.727, 23.882], [0.63, 1.85, 22.414], [4.147, 8.536, 23.943], [5.787, 6.031, 19.781], [7.212, 1.657, 20.266], [5.886, 4.437, 23.51], [7.64, 8.536, 23.941], [5.891, 8.22, 22.12], [4.553, 5.058, 16.388], [2.517, 7.227, 18.405], [9.384, 5.696, 21.936], [2.561, 5.646, 19.671], [9.009, 7.958, 18.244], [9.394, 9.688, 23.512], [9.394, 8.218, 22.128], [0.769, 9.845, 19.378], [5.378, 6.302, 17.853], [7.716, 6.955, 20.249], [0.645, 8.533, 23.948], [5.672, 1.033, 18.296], [1.018, 0.592, 16.502], [2.486, 0.53, 19.774], [7.636, 1.852, 22.41], [5.893, 9.685, 23.511], [9.118, 4.804, 17.598], [4.387, 4.482, 19.83], [5.888, 0.444, 21.929], [7.632, 5.729, 23.888], [7.64, 7.103, 22.415], [4.137, 0.477, 23.884], [2.382, 2.964, 22.131], [9.389, 0.443, 21.925], [2.377, 5.692, 21.933], [1.279, 5.108, 15.142], [9.207, 2.695, 19.126], [4.113, 6.954, 20.363], [6.399, 5.53, 15.497], [0.635, 5.725, 23.893], [2.392, 9.686, 23.517], [9.722, 0.598, 17.592], [9.383, 2.97, 22.123], [4.809, 9.977, 15.392], [3.214, 9.986, 13.935], [6.277, 8.522, 18.977], [4.061, 3.547, 15.096], [10.499, 10.461, 14.529], [8.592, 1.124, 13.065], [8.364, 2.47, 16.759], [4.346, 8.411, 17.494], [2.527, 1.112, 15.168], [4.191, 1.724, 20.317], [8.287, 6.948, 16.149], [1.933, 3.22, 13.796], [6.683, 1.084, 15.785], [7.11, 4.403, 19.673], [2.546, 1.047, 17.808], [6.912, 4.384, 13.627], [2.691, 1.021, 12.471], [5.471, 3.446, 17.445], [4.469, 1.694, 16.413], [4.973, 4.237, 11.794]]}, "structure_after_r2SCAN": {"cell_angstrom": [10.5, 10.5, 29.0], "elements": "Si O Si O O O O O O Si O O Si O O O Si O O O Si O O O Si O O O O O Si O Si Si Si Si Si Si O O O O O Si Si O O O Si O O Si O Si Si O O Si O Si O O O O Si O O O O O Si O O O O Hf O O O O Hf O O Hf O Hf Hf O O O O O Hf O Hf O Hf O Hf Hf Hf O Hf O Hf O Hf O Hf O O Hf O O Hf O Hf O O O O O O Hf Hf Hf Hf O O O O Hf O O O O O O O O O Hf O O O Eu O O O Pm Pm Pm O O Pm Pm O O O Pm O O Eu O", "tags": "11010110011110111000000011111010111100011100100100101001100110111001000112222112122212121111211211121212221122211211221112111221122222221111221211111111111111111111", "positions_angstrom": [[7.989, 8.408, 19.086], [7.217, 9.914, 13.667], [9.562, 9.841, 6.339], [10.284, 6.838, 10.994], [8.583, 8.67, 5.731], [8.781, 1.914, 9.693], [10.233, 2.215, 11.877], [3.155, 3.699, 7.894], [9.185, 4.072, 5.634], [3.838, 5.338, 11.4], [2.801, 0.158, 9.847], [10.034, 7.8, 14.569], [7.571, 7.862, 9.57], [2.905, 9.26, 7.627], [3.601, 8.153, 9.753], [6.513, 3.201, 10.012], [2.497, 9.201, 9.204], [1.441, 1.63, 7.33], [7.373, 2.01, 5.814], [2.531, 6.176, 7.344], [7.741, 3.559, 6.265], [5.068, 5.57, 7.624], [2.299, 7.861, 5.403], [6.284, 1.317, 8.085], [3.612, 0.565, 11.161], [1.008, 2.802, 9.553], [7.942, 6.338, 9.933], [2.614, 4.846, 12.271], [1.726, 8.478, 13.675], [8.574, 0.166, 7.356], [0.148, 9.038, 13.716], [7.752, 3.458, 7.921], [4.715, 8.188, 10.913], [7.362, 2.346, 8.974], [5.677, 2.804, 11.3], [6.691, 10.0, 15.18], [7.122, 0.737, 6.829], [2.515, 6.272, 5.726], [0.587, 4.054, 7.349], [4.337, 9.61, 11.736], [4.668, 1.686, 10.753], [3.58, 5.386, 9.79], [2.121, 0.061, 5.426], [1.067, 1.28, 5.761], [9.058, 5.735, 10.984], [4.037, 5.784, 5.249], [10.129, 0.573, 5.426], [1.013, 8.806, 9.743], [3.575, 5.255, 8.178], [0.416, 9.106, 6.851], [6.616, 2.312, 12.498], [7.108, 8.424, 6.43], [8.234, 9.862, 19.736], [5.492, 5.781, 6.063], [1.964, 9.177, 6.3], [8.833, 8.805, 9.998], [6.216, 8.316, 10.361], [1.657, 3.068, 8.066], [7.347, 8.009, 7.989], [10.066, 2.791, 10.388], [8.401, 5.592, 12.432], [6.373, 9.893, 6.27], [4.473, 6.835, 11.793], [9.595, 4.348, 10.376], [10.25, 8.427, 10.707], [0.985, 2.749, 5.052], [1.237, 5.369, 5.178], [7.092, 8.709, 16.074], [6.233, 7.219, 5.797], [6.572, 4.59, 5.737], [0.334, 4.105, 5.749], [10.229, 9.243, 12.142], [8.53, 3.08, 14.489], [2.543, 8.298, 21.915], [0.78, 3.365, 23.73], [4.292, 7.184, 22.202], [6.037, 5.778, 21.716], [1.696, 9.114, 16.421], [4.138, 9.818, 19.287], [7.796, 0.558, 23.667], [6.055, 10.527, 19.694], [4.288, 3.369, 23.728], [0.786, 0.556, 23.673], [4.285, 1.934, 22.204], [2.906, 4.813, 17.462], [0.792, 7.182, 22.208], [9.359, 4.629, 19.418], [7.783, 3.367, 23.726], [0.892, 4.697, 19.073], [0.507, 6.653, 16.842], [0.878, 7.091, 20.045], [0.919, 1.745, 20.141], [9.534, 4.517, 23.303], [3.665, 6.95, 15.577], [5.848, 3.017, 19.255], [2.53, 0.521, 21.718], [0.825, 8.088, 18.361], [0.567, 2.734, 16.174], [9.739, 0.865, 19.462], [2.534, 4.516, 23.303], [1.692, 7.141, 15.295], [6.035, 3.049, 21.908], [0.948, 4.562, 16.962], [4.284, 5.808, 23.67], [0.782, 1.931, 22.201], [4.298, 8.617, 23.73], [5.932, 6.111, 19.604], [7.384, 1.745, 20.098], [6.037, 4.518, 23.297], [7.791, 8.617, 23.728], [6.042, 8.301, 21.907], [4.728, 5.168, 16.228], [2.663, 7.335, 18.232], [9.535, 5.777, 21.722], [2.721, 5.728, 19.46], [9.144, 8.028, 18.031], [9.545, 9.77, 23.299], [9.545, 8.299, 21.915], [0.919, 9.941, 19.148], [5.494, 6.398, 17.692], [7.837, 7.073, 20.041], [0.796, 8.614, 23.736], [5.899, 1.187, 18.134], [1.13, 0.661, 16.377], [2.626, 0.614, 19.58], [7.787, 1.933, 22.197], [6.044, 9.766, 23.298], [9.248, 4.865, 17.413], [4.545, 4.566, 19.651], [6.039, 0.524, 21.716], [7.783, 5.81, 23.675], [7.791, 7.184, 22.202], [4.288, 0.558, 23.672], [2.533, 3.045, 21.918], [9.54, 0.524, 21.712], [2.528, 5.773, 21.72], [1.45, 5.146, 15.029], [9.356, 2.78, 18.947], [4.266, 7.038, 20.16], [6.547, 5.594, 15.365], [0.786, 5.806, 23.68], [2.543, 9.767, 23.304], [9.828, 0.691, 17.422], [9.534, 3.052, 21.91], [4.992, 10.026, 15.434], [3.355, 9.949, 13.918], [6.401, 8.647, 18.754], [4.191, 3.649, 14.943], [10.511, 10.493, 14.455], [8.6, 1.214, 13.217], [8.546, 2.538, 16.654], [4.501, 8.432, 17.359], [2.625, 1.184, 15.053], [4.355, 1.792, 20.117], [8.452, 6.934, 16.023], [2.151, 3.265, 13.804], [7.033, 1.037, 15.67], [7.269, 4.501, 19.498], [2.649, 1.183, 17.654], [6.986, 4.404, 13.552], [2.838, 1.076, 12.457], [5.64, 3.573, 17.292], [4.627, 1.763, 16.294], [5.062, 4.254, 11.785]]}, "notes_on_the_results": {"known_limit": "Where our DFT code holds a lanthanide's 4f shell in the core, it uses pslibrary's PAW files with an added f projector. That projector was set by agreement with VASP, so a repeat in VASP isn't wholly independent. "}, "run_times": ["melt and quench of 2 cells with the learned potential PET-MAD, 64 runs (164 atoms): 1,916 to 7,999 s each on 4 vCPUs (AMD EPYC, Intel Xeon).", "r²SCAN relaxation in VASP, 128 runs (164 atoms): 861 to 7,116 s each on 16 vCPUs (AMD EPYC, Intel Xeon).", "HSE06 single point in VASP, 4 runs (164 atoms): 1,146 to 2,007 s each on 16 vCPUs (AMD EPYC)."]}